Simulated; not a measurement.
{"film": "amorphous Si₃N₄", "guest": "Bi", "method": "Plane-wave PAW DFT in our DFT code, at Γ, in fixed periodic cells with one added atom of the guest. Many starts were proposed by a learned potential, and r²SCAN found every structure here, with a cutoff of 330 eV, coarse grids and a held total spin. Energies are single points at those structures, with a free spin and the program's search for lower electronic states, in r²SCAN, r²SCAN+rVV10 and PBEsol at 570 eV, and in HSE06 and DD-PBE0 at 510 eV. (The cutoffs are smooth, and the program's warnings quote their upper ends, 10% higher.) Another method may prefer another site, spin or path than r²SCAN's. DD-PBE0 is PBE0 with 1/ε∞ of exact exchange, here 0.24. A full shell with a wide gap was tested for a magnetic state only in r²SCAN. There is no spin–orbit coupling, and no thermal or zero-point term. A cell's highest filled and lowest empty Kohn–Sham levels are given where they lie at the guest, shifted for its images, which can put them outside the gap.", "cells": "The film is modelled by 6 periodic cells, with no surface, which were chosen from 32 for a low energy, a wide gap and few dangling bonds. First learned NEP potentials quenched them from the melt at a median rate of about 20 K/ps and a chosen density, with springs against gas molecules, and the learned PET-MAD-S 1.6 annealed those. r²SCAN, in an earlier build of our DFT code, then aged each by keeping whichever of over 100 local disturbances lowered it, and r²SCAN+rVV10 relaxed it to zero stress. This record uses 4 of them.", "check_against_measurements": "We found no measured energy of solution or charge level to check these against. Ten ions' bonds in silica, two silicate glasses and As₂Se₃ were a mean of 3.7% from those in X-ray absorption, and mostly too long, which missed our mark of 3%. The measured ions have compensating charges nearby, which these lack, and six are in a glass of another composition.", "known_errors": "Cells scatter by a median 0.14 eV, and in 10 trials another seed's first search moved the stablest energy by a mean of 0.15 eV (each about 6% of a typical one), and at worst by 0.65 eV. In cells four times as large, 9 energies at charge +1 moved by a mean of 0.02 eV (about 1%), 16 at +2 by 0.10 eV (2%), and 10 at higher charges by 0.25 eV (5%), and at worst by 0.53 eV. About a tenth of charged sites have a potential that is centred away from the guest, and can be further off. VASP's r²SCAN, at the same structures, differed from 21 energies of solution by a mean of 0.04 eV (1.5%). A search twice as hard found a site over 0.1 eV lower for 16 of 81 charges, and ended that much higher for 3. Real films have rarer and deeper sites, and other defects, than a few small cells do, and their density may differ.", "film_alone": {"atoms_in_a_cell": {"N": 64, "Si": 48}, "density_g_per_cm3": 3.08, "r²SCAN_permittivity_at_Γ_as_a_median_of_three_cells": {"static": 8.44, "optical": 4.11}, "gap_at_Γ_eV": {"r²SCAN": 3.44, "r²SCAN+rVV10": 3.4, "PBEsol": 2.91, "HSE06": 4.31, "DD-PBE0": 4.98}, "flaws_summed_over_these_cells": {"N with 4 bonds": 14, "N with 2 bonds": 8, "Si with 5 bonds": 6}}, "definitions": "An energy of solution is that of moving one atom from its own crystal (rhombohedral Bi, relaxed in each semilocal method on a dense mesh), or from the vacuum, to the lowest site found in a cell. Any electrons go to or from the middle of that method's gap. A real contact sets another Fermi level, and each eV higher adds the charge × 1 eV, so a negative energy needn't mean that the metal dissolves. A charge is the whole cell's, and needn't be the guest's oxidation state. Its images are corrected by Kumagai and Oba's scheme. Charges from −1 to +4 were tried. A learned potential relaxed over 100 starts in a cell, in its voids and its bonds, and at each charge r²SCAN relaxed the lowest few and some others. In cell 4 r²SCAN also started from low sites found there for Pb. In cell 1 r²SCAN also started from low sites found there for Sb. In cell 2 r²SCAN also started from low sites found there for Ga. The guest replaces no atom, so a slow reaction with the film could end lower. A charge has values only if r²SCAN leaves no loose electron, hole or spin in the film in at least half of the cells, though the film's own bonds may take up or give a pair of electrons. A level under 0 or over the gap lies in a band. Two of the film's atoms count as bonded up to 0.33 Å over their covalent radii's sum, unless both are Si, Ge, B or P and they share two or more N, O or C neighbours. A bond is listed as broken or made only if their distance also changes by over 0.5 Å, and a metal's contacts with metals, Si or Ge aren't listed.", "stablest_charge_at_mid-gap": {"r²SCAN": "+1", "r²SCAN+rVV10": "+1", "PBEsol": "+1", "HSE06": "+1", "DD-PBE0": "+1"}, "its_mean_energy_of_solution_eV": {"from_its_crystal": {"r²SCAN": 3.54, "r²SCAN+rVV10": 3.23, "PBEsol": 2.88}, "from_the_free_atom": {"r²SCAN+rVV10": 0.68, "PBEsol": -0.03, "HSE06": 1.1, "DD-PBE0": 1.09}}, "references'_moments_μB": {"the_free_atom": 3.0}, "mean_charge_levels_over_the_valence_edge_eV": {"r²SCAN": {"+3/+2": 1.03, "+2/+1": 1.07, "+1/−1": 1.77}, "r²SCAN+rVV10": {"+3/+2": 1.04, "+2/+1": 1.07, "+1/−1": 1.76}, "PBEsol": {"+3/+1": 0.89, "+1/−1": 1.53}, "HSE06": {"+3/+2": 1.62, "+2/+1": 1.68, "+1/−1": 2.36}, "DD-PBE0": {"+3/+2": 1.97, "+2/+1": 2.02, "+1/−1": 2.7}}, "methods_agree_on": {"the_stablest_charge": true, "the_sign_from_its_crystal": true, "the_sign_from_the_free_atom": false}, "by_charge": {"−1": {"mean_from_its_crystal_eV": {"r²SCAN": 3.64, "r²SCAN+rVV10": 3.35, "PBEsol": 3.03}, "mean_from_the_free_atom_eV": {"r²SCAN": 1.36, "r²SCAN+rVV10": 0.81, "PBEsol": 0.13, "HSE06": 1.52, "DD-PBE0": 1.51}, "r²SCAN_lowest_sites": {"cell 1": {"from_its_crystal_eV": 2.04, "charge_correction_in_that_eV": 0.14, "film's_bonds_changed": {"broken": {"Si–N": 5}, "made": {"Si–N": 9, "Si–Si": 1}}, "neighbours_Å": "N 2.29, N 2.58, N 2.71, N 2.76, Si 2.81", "guest's_Bader_charge_e": 0.99, "cell's_moment_μB": 0, "lowest_empty_level": {"over_the_film's_valence_edge_eV": 3.43, "share_on_the_guest": 0.44}, "atoms_within_3.6_Å_of_the_guest_xyz": "N 1.37 1.72 -0.61; N 1.96 -1.09 1.28; N -0.53 0.98 -2.47; N -1.85 -2.01 -0.39; Si 1.94 -2.02 -0.28; Si 1.24 1.05 -2.41; N -1.75 2.36 -0.63; N 0.27 2.38 1.95; N -0.43 -2.19 2.17; Si -0.73 -2.98 0.68; Si 1.04 -1.41 2.72; Si 0.92 3.08 0.52; N 0.63 0.14 3.30; N 0.73 -3.34 -0.09; N 1.08 -0.58 -3.26; Si -3.18 1.46 -0.79; Si 3.14 1.53 -0.88"}, "cell 2": {"from_its_crystal_eV": 5.33, "charge_correction_in_that_eV": 0.14, "film's_bonds_changed": {"broken": {"Si–N": 5}, "made": {"Si–N": 2, "Si–Si": 1}}, "neighbours_Å": "N 2.24, N 2.28, N 2.34, Si 2.53, Si 2.91", "guest's_Bader_charge_e": 1.32, "cell's_moment_μB": 0, "highest_filled_level": {"over_the_film's_valence_edge_eV": 0.96, "share_on_the_guest": 0.12}, "atoms_within_3.6_Å_of_the_guest_xyz": "N 0.28 1.59 -1.55; N -0.40 0.50 2.19; N 1.48 -1.80 0.23; Si 1.87 1.01 1.38; N -1.06 -2.11 1.54; Si -2.16 -1.62 -1.07; N -0.63 -2.31 -1.81; N -2.34 1.82 -0.47; Si 0.47 -2.74 1.17; Si -0.99 2.68 -1.21; N -2.42 -0.26 -2.08; N -3.15 -0.80 0.14; Si -1.20 -0.91 2.94; Si -3.33 0.54 -0.90; Si 1.46 1.57 -2.76; N 3.20 1.44 0.30"}, "cell 3": {"from_its_crystal_eV": 4.18, "charge_correction_in_that_eV": 0.18, "film's_bonds_changed": {"broken": {"Si–N": 1}, "made": {"Si–Si": 1}}, "neighbours_Å": "N 2.32, N 2.39, N 2.57, N 2.57", "guest's_Bader_charge_e": 0.77, "cell's_moment_μB": 0, "highest_filled_level": {"over_the_film's_valence_edge_eV": 1.85, "share_on_the_guest": 0.33}, "atoms_within_3.6_Å_of_the_guest_xyz": "N -0.50 -0.06 -2.26; N -2.19 -0.95 -0.13; N 1.71 -1.11 1.56; N -0.65 -0.01 2.49; Si -1.45 -2.43 -0.16; Si 0.36 -1.44 2.44; Si -0.01 -1.76 -2.47; Si 0.72 1.04 -2.86; N -0.45 -2.87 1.48; N 2.00 1.64 -1.99; Si 0.31 1.55 2.89; N 1.62 -1.96 -2.10; Si -3.31 0.24 -0.31; N -2.96 1.18 1.16; Si -1.72 1.17 -2.72; Si -2.45 0.27 2.54; N -0.88 -3.01 -1.71"}, "cell 4": {"from_its_crystal_eV": 2.99, "charge_correction_in_that_eV": 0.15, "film's_bonds_changed": {"broken": {"Si–N": 4}, "made": {"Si–N": 5, "Si–Si": 1}}, "neighbours_Å": "N 2.27, N 2.52, N 2.58, Si 2.78", "guest's_Bader_charge_e": 0.87, "cell's_moment_μB": 0, "highest_filled_level": {"over_the_film's_valence_edge_eV": 1.76, "share_on_the_guest": 0.38}, "lowest_empty_level": {"over_the_film's_valence_edge_eV": 3.21, "share_on_the_guest": 0.43}, "atoms_within_3.6_Å_of_the_guest_xyz": "N 0.54 -1.04 1.95; N 0.49 1.77 -1.72; N 1.91 1.64 0.59; Si 1.43 0.24 -2.37; N 1.54 -2.50 -0.19; N -1.12 2.03 1.90; Si 0.85 -2.59 1.35; Si 1.21 2.84 -0.53; N -0.81 -2.56 -1.62; Si 0.86 -2.62 -1.79; Si -1.10 2.30 -2.15; Si -2.50 2.10 0.81; N -2.00 2.70 -0.70; N 1.13 -1.43 -2.97; N -3.39 0.61 0.68; N 3.11 0.30 -1.73; Si 1.18 -0.40 3.37"}}}, "+1": {"mean_from_its_crystal_eV": {"r²SCAN": 3.54, "r²SCAN+rVV10": 3.23, "PBEsol": 2.88}, "mean_from_the_free_atom_eV": {"r²SCAN+rVV10": 0.68, "PBEsol": -0.03, "HSE06": 1.1, "DD-PBE0": 1.09}, "r²SCAN_lowest_sites": {"cell 1": {"from_its_crystal_eV": 2.61, "charge_correction_in_that_eV": 0.12, "film's_bonds_changed": {"broken": {"Si–N": 4}, "made": {"Si–N": 7}}, "neighbours_Å": "N 2.29, N 2.59, N 2.68, N 2.77, Si 2.79", "guest's_Bader_charge_e": 0.99, "cell's_moment_μB": 0, "highest_filled_level": {"over_the_film's_valence_edge_eV": 0.1, "share_on_the_guest": 0.34}, "lowest_empty_level": {"over_the_film's_valence_edge_eV": 2.75, "share_on_the_guest": 0.42}, "atoms_within_3.6_Å_of_the_guest_xyz": "N 1.39 1.75 -0.53; N 1.93 -1.09 1.33; N -0.52 1.01 -2.43; N -1.87 -2.02 -0.33; Si 1.91 -2.02 -0.25; Si 1.25 1.07 -2.42; N -1.75 2.35 -0.53; Si -0.75 -2.99 0.72; N -0.45 -2.23 2.23; N 0.34 2.43 2.07; Si 1.00 -1.47 2.75; Si 0.93 3.09 0.59; N 0.55 0.07 3.34; N 0.72 -3.34 -0.04; N 1.08 -0.55 -3.24; Si -3.18 1.45 -0.71; Si 3.13 1.52 -0.84"}, "cell 2": {"charge_correction_in_that_eV": 0.24, "film's_bonds_changed": {"broken": {"Si–N": 3}, "made": {"Si–N": 1, "Si–Si": 1}}, "neighbours_Å": "N 2.21, N 2.23, N 2.48, N 2.64, N 2.65, N 2.67, N 2.73, Si 2.88", "guest's_Bader_charge_e": 1.75, "cell's_moment_μB": 0, "atoms_within_3.6_Å_of_the_guest_xyz": "N 0.94 1.59 -1.21; N 0.92 0.82 1.85; N -1.64 1.86 -0.16; N -1.81 -0.10 -1.92; N 2.18 -1.38 0.57; N -2.56 -0.76 0.23; N -0.45 -2.02 1.79; N -0.24 -2.22 -1.69; Si 2.48 0.27 1.41; Si -1.99 -1.70 -1.19; Si -2.73 0.68 -0.73; Si -0.28 2.80 -0.97; Si 1.11 -2.57 1.39; Si -0.67 -1.08 3.28; N -2.02 0.15 2.88"}, "cell 3": {"from_its_crystal_eV": 3.36, "charge_correction_in_that_eV": 0.18, "film's_bonds_changed": {"broken": {"Si–N": 1}}, "neighbours_Å": "N 2.34, N 2.37, N 2.69, N 2.76", "guest's_Bader_charge_e": 1.21, "cell's_moment_μB": 0, "lowest_empty_level": {"over_the_film's_valence_edge_eV": 2.1, "share_on_the_guest": 0.31}}, "cell 4": {"from_its_crystal_eV": 3.21, "charge_correction_in_that_eV": 0.28, "film's_bonds_changed": {"broken": {"Si–N": 2}, "made": {"Si–N": 1, "Si–Si": 1}}, "neighbours_Å": "N 2.12, N 2.41, N 2.45, N 2.67, N 2.71", "guest's_Bader_charge_e": 1.66, "cell's_moment_μB": 0, "lowest_empty_level": {"over_the_film's_valence_edge_eV": 1.96, "share_on_the_guest": 0.44}, "atoms_within_3.6_Å_of_the_guest_xyz": "N 0.41 -1.18 1.71; N 1.99 1.36 0.16; N -0.98 1.77 1.38; N 0.67 1.42 -2.16; N 1.54 -2.16 -0.58; Si 0.86 -2.64 0.95; Si 1.39 2.59 -1.00; Si -2.36 2.06 0.28; N -1.72 2.41 -1.24; N -3.25 0.56 0.27; Si 1.25 -0.60 3.08; Si -1.37 0.98 2.95; Si 1.66 0.20 -3.00; Si 0.83 -2.63 -2.10; Si 2.41 1.75 1.82; Si -0.89 2.05 -2.70; N -0.82 -2.81 -2.03"}}}, "+2": {"mean_from_its_crystal_eV": {"r²SCAN": 4.18, "r²SCAN+rVV10": 3.86, "PBEsol": 3.52}, "mean_from_the_free_atom_eV": {"r²SCAN": 1.9, "r²SCAN+rVV10": 1.32, "PBEsol": 0.62, "HSE06": 1.57, "DD-PBE0": 1.56}, "r²SCAN_lowest_sites": {"cell 1": {"from_its_crystal_eV": 3.83, "charge_correction_in_that_eV": 0.63, "film's_bonds_changed": {"broken": {"Si–N": 4}, "made": {"Si–N": 7}}, "neighbours_Å": "N 2.28, N 2.64, N 2.69, N 2.74", "guest's_Bader_charge_e": 1.26, "cell's_moment_μB": 1.0, "guest's_Hirshfeld_moment_μB": 0.48, "highest_filled_level": {"over_the_film's_valence_edge_eV": -0.04, "share_on_the_guest": 0.4}, "lowest_empty_level": {"over_the_film's_valence_edge_eV": 1.12, "share_on_the_guest": 0.41}, "atoms_within_3.6_Å_of_the_guest_xyz": "N 1.57 1.54 -0.62; N -1.52 2.07 -0.65; N -0.33 0.77 -2.56; N 2.12 -1.33 1.11; N -1.66 -2.23 -0.44; N 0.55 2.18 1.94; Si 1.43 0.83 -2.52; Si 1.15 2.90 0.50; N -0.25 -2.45 2.11; N 0.75 -0.17 3.18; Si 2.24 -2.42 -0.28; Si -0.55 -3.20 0.60; Si 1.21 -1.70 2.60; Si -3.00 1.21 -0.85; Si -1.42 2.09 -2.47; N -3.59 -0.18 -0.05"}, "cell 2": {"from_its_crystal_eV": 5.44, "charge_correction_in_that_eV": 0.45, "film's_bonds_changed": {"broken": {"Si–N": 3}, "made": {"Si–N": 3}}, "neighbours_Å": "N 2.20, N 2.31, N 2.69, N 2.72", "guest's_Bader_charge_e": 1.22, "cell's_moment_μB": 1.0, "guest's_Hirshfeld_moment_μB": 0.44, "highest_filled_level": {"over_the_film's_valence_edge_eV": 1.06, "share_on_the_guest": 0.37}, "lowest_empty_level": {"over_the_film's_valence_edge_eV": 2.13, "share_on_the_guest": 0.36}, "atoms_within_3.6_Å_of_the_guest_xyz": "N -0.10 -1.54 1.56; N 0.40 -0.21 -2.27; N -1.19 0.81 2.27; Si -1.16 -0.88 -2.26; N 1.29 2.16 1.04; N -1.11 -2.31 -1.19; N -2.08 1.94 0.00; N 2.84 -0.35 0.21; Si -1.44 -0.88 2.47; Si 1.33 1.12 -2.44; Si 0.13 1.91 2.33; Si -2.70 0.98 1.35; Si 2.82 1.29 0.90; N 1.16 2.69 -1.66; N -2.30 0.52 -2.42; N -2.90 -0.69 1.64; Si -0.12 -3.25 1.23"}, "cell 3": {"from_its_crystal_eV": 3.72, "charge_correction_in_that_eV": 0.78, "film's_bonds_changed": "none", "neighbours_Å": "N 2.33, N 2.46, N 2.50, N 2.50", "guest's_Bader_charge_e": 1.19, "cell's_moment_μB": 1.0, "guest's_Hirshfeld_moment_μB": 0.47, "highest_filled_level": {"over_the_film's_valence_edge_eV": 0.51, "share_on_the_guest": 0.41}, "lowest_empty_level": {"over_the_film's_valence_edge_eV": 1.59, "share_on_the_guest": 0.4}, "atoms_within_3.6_Å_of_the_guest_xyz": "N 1.42 -1.27 1.35; N -2.21 -1.05 -0.23; N -0.71 -0.24 -2.38; N -0.83 -0.11 2.35; Si 0.10 -1.61 2.31; Si 0.48 0.94 -2.87; N 1.80 1.55 -2.08; Si -1.77 -2.63 -0.31; Si 0.11 1.45 2.87; Si -0.19 -1.92 -2.67; N 1.41 -2.06 -2.20; N -0.69 -3.00 1.28; N 3.11 1.31 0.04; N 1.74 1.83 2.29; N -3.11 1.06 1.01; Si -3.41 0.09 -0.42; Si 2.15 2.59 0.76; N 0.78 3.43 0.07; Si -2.65 0.15 2.40"}, "cell 4": {"from_its_crystal_eV": 3.74, "charge_correction_in_that_eV": 0.7, "film's_bonds_changed": {"broken": {"Si–N": 1}, "made": {"Si–N": 1}}, "neighbours_Å": "N 2.15, N 2.59, N 2.69, N 2.77", "guest's_Bader_charge_e": 1.18, "cell's_moment_μB": 1.0, "guest's_Hirshfeld_moment_μB": 0.58, "highest_filled_level": {"over_the_film's_valence_edge_eV": 0.74, "share_on_the_guest": 0.5}, "lowest_empty_level": {"over_the_film's_valence_edge_eV": 1.93, "share_on_the_guest": 0.45}, "atoms_within_3.6_Å_of_the_guest_xyz": "N 0.67 -1.01 1.78; N -0.86 1.96 1.47; N 1.70 -2.01 -0.55; N 0.87 1.58 -2.10; Si 1.05 -2.47 1.00; N 2.43 1.59 0.18; Si -2.21 2.13 0.37; N -3.07 0.64 0.30; N -1.58 2.58 -1.13; Si 1.64 2.70 -0.93; Si 0.98 -2.52 -2.06; Si -1.15 1.13 3.00; Si 1.53 -0.37 3.08; Si 1.84 0.35 -2.92; Si -0.70 2.20 -2.60; N -0.65 -2.84 -2.02"}}}, "+3": {"mean_from_its_crystal_eV": {"r²SCAN": 4.86, "r²SCAN+rVV10": 4.52, "PBEsol": 4.0}, "mean_from_the_free_atom_eV": {"r²SCAN": 2.58, "r²SCAN+rVV10": 1.98, "PBEsol": 1.1, "HSE06": 2.1, "DD-PBE0": 2.09}, "r²SCAN_lowest_sites": {"cell 1": {"from_its_crystal_eV": 4.97, "charge_correction_in_that_eV": 1.45, "film's_bonds_changed": {"broken": {"Si–N": 4}, "made": {"Si–N": 7}}, "neighbours_Å": "N 2.25, N 2.33, N 2.47", "guest's_Bader_charge_e": 1.69, "cell's_moment_μB": 0, "lowest_empty_level": {"over_the_film's_valence_edge_eV": 0.91, "share_on_the_guest": 0.44}, "atoms_within_3.6_Å_of_the_guest_xyz": "N 1.71 1.19 -0.85; N -1.34 1.69 -0.88; N 0.66 1.75 1.61; N -0.16 0.38 -2.79; Si 1.35 2.60 0.23; N 2.28 -1.69 0.80; N -1.46 -2.56 -0.70; N 0.89 -0.53 2.89; Si -2.85 0.86 -1.14; Si 1.59 0.47 -2.78; N -0.08 -2.82 1.85; Si 1.38 -2.07 2.31; N -3.41 -0.53 -0.31; Si 1.73 0.98 2.84; Si -1.24 1.72 -2.79; Si -1.32 3.31 -0.13; Si -0.76 2.34 2.58; Si -0.38 -3.54 0.34"}, "cell 2": {"from_its_crystal_eV": 5.82, "charge_correction_in_that_eV": 1.26, "film's_bonds_changed": {"broken": {"Si–N": 3}, "made": {"Si–N": 3}}, "neighbours_Å": "N 2.16, N 2.26, N 2.46, N 2.56, N 2.78", "guest's_Bader_charge_e": 1.68, "cell's_moment_μB": 0, "lowest_empty_level": {"over_the_film's_valence_edge_eV": 1.81, "share_on_the_guest": 0.37}, "atoms_within_3.6_Å_of_the_guest_xyz": "N -0.39 -1.48 1.53; N 0.08 -0.07 -2.26; N 2.44 -0.23 0.15; N 0.96 2.18 0.93; N -1.40 -2.09 -1.19; N -1.48 0.89 2.20; Si -1.46 -0.77 -2.36; Si 1.01 1.25 -2.55; Si -0.18 2.00 2.28; Si 2.55 1.43 0.86; Si -1.74 -0.79 2.41; N -2.34 2.01 -0.07; N 0.86 2.79 -1.74; Si -2.98 1.07 1.28; Si -0.42 -3.18 1.19; Si -0.01 -3.14 -1.58; N 0.76 -3.43 -0.06; N -3.19 -0.60 1.55"}, "cell 3": {"from_its_crystal_eV": 4.75, "charge_correction_in_that_eV": 1.79, "film's_bonds_changed": "none", "neighbours_Å": "N 2.23, N 2.38, N 2.39, N 2.53", "guest's_Bader_charge_e": 1.66, "cell's_moment_μB": 0, "lowest_empty_level": {"over_the_film's_valence_edge_eV": 0.75, "share_on_the_guest": 0.42}, "atoms_within_3.6_Å_of_the_guest_xyz": "N 1.32 -1.45 1.08; N -2.05 -1.17 -0.30; N -0.78 -0.21 2.25; N -0.62 -0.37 -2.42; Si 0.09 -1.76 2.19; Si 0.55 0.82 -2.96; Si 0.17 1.35 2.82; N 1.86 1.43 -2.17; N -3.00 0.93 0.90; N 1.79 1.68 2.18; Si -1.72 -2.79 -0.41; Si -3.32 -0.05 -0.51; N 0.83 3.27 -0.03; Si 2.22 2.46 0.66; N 3.17 1.16 -0.05; N -0.67 -3.14 1.18; Si -0.14 -2.05 -2.78; N 1.45 -2.17 -2.28; N -0.87 2.53 2.21; Si -2.61 0.03 2.32"}, "cell 4": {"from_its_crystal_eV": 3.92, "charge_correction_in_that_eV": 1.17, "film's_bonds_changed": {"broken": {"Si–N": 5}, "made": {"Si–N": 4}}, "neighbours_Å": "N 2.10, N 2.40, N 2.58, N 2.77", "guest's_Bader_charge_e": 1.68, "cell's_moment_μB": 0, "lowest_empty_level": {"over_the_film's_valence_edge_eV": 1.33, "share_on_the_guest": 0.46}, "atoms_within_3.6_Å_of_the_guest_xyz": "N 0.86 -0.94 1.67; N -0.51 1.83 1.46; N 1.11 1.37 -1.89; N -2.70 0.51 0.37; Si -1.97 2.11 0.44; Si 1.41 -2.43 1.02; N -1.31 2.57 -1.07; N 2.69 1.49 0.27; N 2.18 -2.21 -0.48; N -0.16 -2.64 -1.91; Si -0.39 2.11 -2.51; Si -0.81 1.02 3.06; Si 1.92 2.60 -0.84; N -2.24 -2.50 -0.27; Si 1.49 -2.54 -2.03; Si 1.83 -0.49 3.06"}}}}, "charges_with_no_value": {"0": "In r²SCAN much of the spin lies in the film, away from the guest, in most or all of the cells.", "+4": "In r²SCAN a hole lies in the film, or in a new bond between its anions, in most or all of the cells."}, "doubts": ["Some of these results are doubtful; see the notes after them."], "notes_on_the_results": {"doubts": ["At charge −1 in cell 1, the guest binds to or undoes a flaw of the cell's own (N with 2 bonds, N with 4 bonds), which may hold some of the charge, and may be rarer in a real film.", "At charge −1 in cell 2, the guest binds to or undoes a flaw of the cell's own (N with 4 bonds), which may hold some of the charge, and may be rarer in a real film.", "At charge −1 in cell 3, the guest binds to or undoes a flaw of the cell's own (N with 2 bonds, N with 4 bonds), which may hold some of the charge, and may be rarer in a real film.", "At charge −1 in cell 4, the guest binds to or undoes a flaw of the cell's own (N with 2 bonds, N with 4 bonds, Si with 5 bonds), which may hold some of the charge, and may be rarer in a real film.", "At charge −1, the cells' sites rank quite differently in PBEsol than in r²SCAN, so the mean there is probably too high, and its levels unsure.", "At charge +1 in cell 1, the guest binds to or undoes a flaw of the cell's own (N with 2 bonds, N with 4 bonds), which may hold some of the charge, and may be rarer in a real film.", "At charge +1 in cell 2, the guest binds to or undoes a flaw of the cell's own (N with 4 bonds, Si with 5 bonds), which may hold some of the charge, and may be rarer in a real film.", "At charge +1 in cell 3, the guest binds to or undoes a flaw of the cell's own (N with 2 bonds, N with 4 bonds), which may hold some of the charge, and may be rarer in a real film.", "At charge +1 in cell 4, the guest binds to or undoes a flaw of the cell's own (N with 2 bonds, N with 4 bonds), which may hold some of the charge, and may be rarer in a real film.", "At charge +2 in cell 1, the guest binds to or undoes a flaw of the cell's own (N with 2 bonds, N with 4 bonds), which may hold some of the charge, and may be rarer in a real film.", "At charge +2 in cell 2, the guest binds to or undoes a flaw of the cell's own (N with 2 bonds, N with 4 bonds), which may hold some of the charge, and may be rarer in a real film.", "At charge +2 in cell 3, the guest binds to or undoes a flaw of the cell's own (N with 2 bonds), which may hold some of the charge, and may be rarer in a real film.", "At charge +2 in cell 4, the guest binds to or undoes a flaw of the cell's own (N with 2 bonds), which may hold some of the charge, and may be rarer in a real film.", "At charge +2, the cells' sites rank quite differently in PBEsol than in r²SCAN, so the mean there is probably too high, and its levels unsure.", "At charge +3 in cell 1, the guest binds to or undoes a flaw of the cell's own (N with 2 bonds, N with 4 bonds), which may hold some of the charge, and may be rarer in a real film.", "At charge +3 in cell 2, the guest binds to or undoes a flaw of the cell's own (N with 2 bonds, N with 4 bonds), which may hold some of the charge, and may be rarer in a real film.", "At charge +3 in cell 3, the guest binds to or undoes a flaw of the cell's own (N with 2 bonds), which may hold some of the charge, and may be rarer in a real film.", "At charge +3 in cell 4, the guest binds to or undoes a flaw of the cell's own (N with 2 bonds, N with 4 bonds, Si with 5 bonds), which may hold some of the charge, and may be rarer in a real film."]}, "run_times": ["the guest's starting places, by geometry alone, 4 runs: 14 to 15 s each on 4 vCPUs (AMD EPYC).", "relaxations with a learned potential, and not DFT, 48 runs (113 atoms): 3 to 32 s each on one shared H100.", "relaxations at each charge, in r²SCAN at the searches' cutoff, in our DFT code, 4 runs (113 atoms): 2,411 to 3,563 s each on 8 vCPUs (AMD EPYC).", "relaxations at each charge, in r²SCAN at the searches' cutoff, in our DFT code, 16 runs (113 atoms): 55 to 1,103 s each on 4 vCPUs (AMD EPYC 9755, Intel Xeon).", "relaxations of the film with the guest taken out, in r²SCAN at the searches' cutoff, in our DFT code, 12 runs (112 atoms): 113 to 436 s each on 4 vCPUs (AMD EPYC, AMD EPYC 9755).", "single points in r²SCAN, with the search for lower states, in our DFT code, 8 runs (112 atoms): 37 to 398 s each on 8 vCPUs (AMD EPYC 9755, Intel Xeon).", "single points in r²SCAN, then r²SCAN+rVV10, then PBEsol, with the search for lower states, in our DFT code, 24 runs (112 to 113 atoms): 47 to 277 s each on 8 vCPUs (AMD EPYC, AMD EPYC 9755, Intel Xeon).", "single points in HSE06, then DD-PBE0, with the search for lower states, in our DFT code, 9 runs (112 to 113 atoms): 13 to 24 s each on one H200.", "single points in HSE06, then DD-PBE0, with the search for lower states, in our DFT code, 9 runs (113 atoms): 14 to 27 s each on one H100.", "single points in HSE06, then DD-PBE0, with the search for lower states, in our DFT code, 6 runs (113 atoms): 163 to 475 s each on 16 vCPUs (AMD EPYC, Intel Xeon, Intel Xeon 6975P-C).", "the free atom in r²SCAN, in our DFT code (1 atoms): 50 s on 8 vCPUs (AMD EPYC).", "the free atom in r²SCAN+rVV10, in our DFT code (1 atoms): 84 s on 8 vCPUs (AMD EPYC).", "the free atom in PBEsol, in our DFT code (1 atoms): 26 s on 8 vCPUs (AMD EPYC).", "the free atom in HSE06, in our DFT code (1 atoms): 40 s on 8 vCPUs (AMD EPYC).", "the free atom in DD-PBE0, in our DFT code (1 atoms): 45 s on 8 vCPUs (AMD EPYC).", "the guest's own crystal, relaxed in r²SCAN, in our DFT code (2 atoms): 26 s on 8 vCPUs (AMD EPYC).", "the guest's own crystal, relaxed in r²SCAN+rVV10, in our DFT code (2 atoms): 35 s on 8 vCPUs (AMD EPYC).", "the guest's own crystal, relaxed in PBEsol, in our DFT code (2 atoms): 16 s on 8 vCPUs (AMD EPYC)."]}